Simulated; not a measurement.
{"formula": "Cu3Zn3Ga", "space_group": "Cmmm", "property": "electric field gradients and quadrupole couplings", "method": {"name": "r²SCAN", "program": "dft", "known_error": "In our tests on 74 crystals, 83 quadrupole couplings of various elements lay typically 10% from the measured ones, and within 25% four times in five, though small ones can be far off."}, "notes": ["The gradients are for atoms at rest. Vzz is the tensor's principal value of largest size. A coupling is the size of eQVzz/h, for the isotope's tabulated quadrupole moment Q (Stone, IAEA, INDC(NDS)-0833, 2021). A site's number counts its element's sites in the structure's order."], "caution": "Some of these results are doubtful; see the notes after them.", "values": {"sites": {"Cu1": {"Vzz_1e21_V_per_m2": -1.58, "asymmetry": 0.28, "Vzz_axis": "along c (towards a neighbouring Cu)", "isotope": "63Cu", "quadrupole_coupling_size_MHz": 8.42, "highest_NQR_line_MHz": 4.26}, "Cu2": {"Vzz_1e21_V_per_m2": 1.05, "asymmetry": 0.08, "Vzz_axis": "at 48° to its shortest bond (to Zn)", "isotope": "63Cu", "quadrupole_coupling_size_MHz": 5.59, "highest_NQR_line_MHz": 2.8}, "Zn1": {"Vzz_1e21_V_per_m2": 4.05, "asymmetry": 0.66, "isotope": "67Zn", "quadrupole_coupling_size_MHz": 12.0, "highest_NQR_line_MHz": 3.35}, "Zn2": {"Vzz_1e21_V_per_m2": 3.63, "asymmetry": 0.69, "isotope": "67Zn", "quadrupole_coupling_size_MHz": 10.7, "highest_NQR_line_MHz": 2.98}, "Zn3": {"Vzz_1e21_V_per_m2": -4.0, "asymmetry": 0.91, "isotope": "67Zn", "quadrupole_coupling_size_MHz": 11.8, "highest_NQR_line_MHz": 3.17}, "Ga": {"Vzz_1e21_V_per_m2": -5.0, "asymmetry": 0.84, "isotope": "69Ga", "quadrupole_coupling_size_MHz": 20.7, "highest_NQR_line_MHz": 11.5}}}, "structure": {"cell": {"a": 8.294, "b": 8.322, "c": 5.494}, "sites": [["Cu", "4k", 0, 0, 0.256], ["Cu", "8m", 0.25, 0.25, 0.2496], ["Zn", "4g", 0.2651, 0, 0], ["Zn", "4h", 0.2726, 0, 0.5], ["Zn", "4i", 0, 0.2655, 0], ["Ga", "4j", 0, 0.269, 0.5]], "relaxed_in": "r²SCAN", "starting_structure": "a calculated one from the Alexandria database"}, "ground_state": {"method": "r²SCAN", "program": "dft", "energy_above_hull_meV_per_atom": 57, "magnetic_order": "none"}, "notes_on_the_results": {"notes": ["At Cu2, a coarser mesh of k-points changes the gradient by 9%.", "By Löwdin's projections, Cu1's d orbitals hold 9.80 electrons, and dxy + dx²−y² − (dxz + dyz)/2 − dz² is −0.01, with z along the axis of Vzz; Cu2's d orbitals hold 9.78 electrons, and dxy + dx²−y² − (dxz + dyz)/2 − dz² is 0.00, with z along the axis of Vzz. These counts move charge from anions to cations, so they compare only between sites with like neighbours, and to about 0.03 electron. A positive imbalance makes Vzz more positive, but uneven p orbitals, which aren't counted, often outweigh it.", "At Zn1, Zn2, Zn3 and Ga, a coarser mesh of k-points may change the gradient by up to a quarter, or by 0.04 × 10²¹ V/m² where it is small.", "Where the asymmetry is near 1, Vzz's sign and axis say little."]}, "run_times": {"this_property": ["r²SCAN single point with electric field gradients, 2 runs (14 atoms): 21 s (432 k-points) and 33 s (1,008 k-points) on 16 vCPUs (Intel Xeon).", "r²SCAN single point (14 atoms, 432 k-points): 11 s on 16 vCPUs (AMD EPYC).", "Together these used 17 vCPU-minutes."]}}